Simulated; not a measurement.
{"formula": "PdH", "space_group": "Fm-3m", "property": "the elastic constants, and the bulk, shear and Young's moduli", "method": {"name": "small strains, starting from the crystal as relaxed in MS2", "program": "VASP 6.6.1", "run_in": "MS2", "as_run": ["VASP strained the relaxed crystal, in MS2."], "in_general": "The cell is strained slightly along each independent direction, its atoms are relaxed, and the elastic constants are read from the stresses, in the ground state's own method and magnetic order. The moduli are Hill's means for a dense polycrystal at 0 K. They say how a perfect crystal gives at first, and nothing of when it yields or breaks. Our DFT code, VASP or ABINIT gives the forces and stresses, and our own scripts fit the constants to them. Outside our DFT code they also relax the atoms, and they correct VASP's stress for its cutoff."}, "notes": ["VASP strained the relaxed crystal, in MS2."], "values": {"bulk_modulus_in_GPa": 199, "shear_modulus_in_GPa": 45, "Young's_modulus_in_GPa": 126}, "structure": {"cell": {"a": 4.082}, "sites": [["Pd", "4a", 0, 0, 0], ["H", "4b", 0.5, 0.5, 0.5]], "relaxed_in": "MS2", "starting_structure": "a measured one from the Crystallography Open Database"}, "notes_on_the_results": {"notes": ["Elastic constants in GPa (atoms relaxed under strains of about 2%): C₁₁ = 234, C₁₂ = 181, C₄₄ = 64.8.", "A polycrystal, by Hill's mean: bulk modulus 199 GPa, shear modulus 45.1 GPa, Young's modulus 126 GPa, Poisson's ratio 0.39."]}, "run_times": {"this_calculation": ["The learned potential PET-OMat, finite-difference Hessian to precondition DFT's relaxation, 2 runs (2 atoms): 1 s each on 4 vCPUs (AMD EPYC).", "VASP, MS2 relaxation in a fixed cell for the elastic constants, 2 runs (2 atoms, 28×28×28 k-mesh, 1 step): 2.6 to 2.7 min each on 16 vCPUs (AMD EPYC).", "Together these used 85 vCPU-minutes."]}}